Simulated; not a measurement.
{"formula": "Hf2Pt9Bi", "space_group": "P4/mmm", "property": "Bader charges", "method": {"name": "r²SCAN, with Bader's analysis of the density", "program": "our DFT code", "known_error": "In our tests on over 100 crystals, our DFT code's and VASP's mean charges of an element differed by 0.01 e in the median, and by about 0.3 e at most, in perchlorates, where our DFT code's match a calculation with all the electrons."}, "notes": ["Sites are numbered by element in the order of the structure's list, and are given only where an element's atoms differ by 0.05 e or more.", "A Bader charge is not an oxidation state: in a salt it's usually smaller, and in an alloy it also counts how the atoms share the space.", "Our own script averages the atoms' charges, and gives any maximum of the density on a bond between two like atoms of a non-metal or metalloid to those atoms.", "Electrons between the atoms, as in an electride, count as an atom's unless the density has a maximum there.", "The values leave out spin–orbit coupling."], "values": {"mean_charges_e": {"Hf": 2.02, "Pt": -0.55, "Bi": 0.93}, "charges_of_unlike_sites_e": {"Pt1": -0.45, "Pt2": -0.67, "Pt3": -0.58, "Pt4": -0.51}, "mean_basin_volumes_Å3": {"Hf": 11.3, "Pt": 17.8, "Bi": 17.3}}, "structure": {"cell": {"a": 4.042, "c": 12.223}, "sites": [["Hf", "2g", 0, 0, 0.3373], ["Pt", "1c", 0.5, 0.5, 0], ["Pt", "2e", 0, 0.5, 0.5], ["Pt", "2h", 0.5, 0.5, 0.3378], ["Pt", "4i", 0, 0.5, 0.1797], ["Bi", "1a", 0, 0, 0]], "relaxed_in": "r²SCAN", "starting_structure": "a calculated one from the Alexandria database"}, "ground_state": {"method": "r²SCAN", "program": "our DFT code", "energy_above_hull_meV_per_atom": 68, "magnetic_order": "none"}, "run_times": {"this_property": ["Our DFT code, r²SCAN single point with Bader charges (12 atoms, 432 k-points): 59 s on 4 vCPUs (Intel Xeon)."]}}